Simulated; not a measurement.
{"formula": "Bi2Ge2Se5", "space_group": "P-3m1", "property": "effective masses", "method": {"name": "r²SCAN+rVV10 without spin–orbit coupling or phonons, as the bare bands' conductivity masses, averaged over each edge's carriers at 300 K", "program": "The DFT code and BoltzTraP2 26.3.1"}, "notes": ["A carrier's mass is the harmonic mean over directions.", "The distance to the next band is the least at one k-point, among the states within 0.1 eV of the edge.", "Spin–orbit coupling on its heavy atoms can change the masses markedly.", "The remaining notes are on the crystal's structure and ground state.", "The ground state's two gaps alone don't show whether spin–orbit coupling has inverted the bands.", "Without spin–orbit coupling, the gap in r²SCAN+rVV10 of a compound of Pb, Bi or Po can be far wider than the real one, as it is in PbTe and Bi₂Te₃.", "With spin–orbit coupling a gap in r²SCAN+rVV10 is usually too narrow, unless the bands are inverted, so it needn't be nearer the real one than the gap without."], "caution": "Some of these results are doubtful; see the notes after them.", "values": {"electron_mass_mₑ": 0.21, "electron_masses_by_direction_mₑ": {"in the ab plane": 0.15, "along c": 0.95}, "electron_density_of_states_mass_mₑ": 0.24, "effective_density_of_conduction_states_at_300_K_per_cm3": 2.9e+18, "conduction_bottom_at": "Γ", "distance_to_the_next_conduction_band_eV": 0.53, "hole_mass_mₑ": 0.31, "hole_masses_by_direction_mₑ": {"in the ab plane": 0.3, "along c": 0.33}, "hole_density_of_states_mass_mₑ": 0.45, "effective_density_of_valence_states_at_300_K_per_cm3": 7.7e+18, "valence_top_at": "Γ", "distance_to_the_next_valence_band_eV": 0.37}, "structure": {"cell": {"a": 4.06, "c": 16.318}, "sites": [["Bi", "2c", 0, 0, 0.3151], ["Ge", "2d", "1/3", "2/3", 0.0974], ["Se", "1a", 0, 0, 0], ["Se", "2d", "1/3", "2/3", 0.4128], ["Se", "2d", "1/3", "2/3", 0.8072]], "relaxed_in": "r²SCAN+rVV10", "starting_structure": "a calculated one, made by putting other elements into a structure from the Materials Project or the Crystallography Open Database and relaxing it with the learned potential PET-OMat"}, "ground_state": {"method": "r²SCAN+rVV10", "program": "dft", "energy_above_hull_meV_per_atom": 41, "magnetic_order": "none"}, "notes_on_the_results": {"notes": ["Spin–orbit coupling may invert these bands, which would make these masses false."], "on_the_method": {"known_error": "Spin–orbit coupling takes much of this crystal's gap, so these masses can be far off, which our tests don't cover."}}, "run_times": {"this_property": ["r²SCAN+rVV10 single point with band energies (9 atoms, 144 k-points, bands at 36 k-points): 21 s on 4 vCPUs (AMD EPYC).", "r²SCAN+rVV10 single point with band energies, 5 runs (9 atoms, 144 k-points): from 8 s (bands at 74 k-points) to 23 s (bands at 320 k-points) on 16 vCPUs (AMD EPYC), summing to 84 s.", "BoltzTraP2, band interpolation and Boltzmann transport (9 atoms, 3 bands, 534 irreducible k-points): 52 s on 4 vCPUs (AMD EPYC).", "Together these used 27 vCPU-minutes."]}}